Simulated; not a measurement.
{"material": "amorphous SiO₂/largely crystalline HfO₂ with an oxide layer of 50% La and 50% Na", "family": "dipole layers between amorphous silica and largely crystalline hafnia", "design": {"dopant": "Na", "codopant": "La", "share": 50}, "added_cations_1e14_per_cm2": {"La": 3.63, "Na": 3.63}, "method": "Learned potentials made this structure. NEP89 quenched the two films, and PET-MAD relaxed them, and then, with every mass set to 25 u, melted the middle of the stack at 5000 K, held it at 3200 K for 4.5 ps, cooled it to 1400 K in 9 ps and then to 100 K, and relaxed it. r²SCAN at 500 eV (PAW, Γ point, dipole correction) then relaxed it for up to 12 steps, towards 0.12 eV/Å. Atoms tagged 0 stayed where the potentials put them, and those tagged 2 moved as one body. The undoped stacks' and crystalline oxides' values were calculated beforehand in the DFT code, with the same PAW files. A threshold shift is the vacuum step of a blank, which is the same stack with a layer of HfO₂, less this stack's.", "check_against_measurements": "This method missed its check: for six elements, differences between mean shifts were 0.32 V off, where 0.25 was allowed and predicting no change gives 0.44. That supports a large change's direction, and not its size. The other quantities are unchecked. No measured shift was compared for Na.", "limits": "There is no silicon channel, gate metal or fixed charge, and the layer was put at the interface by hand. The potentials have no explicit long-range electrostatics. PET-MAD's energies favour large dipoles more than r²SCAN's do, so it probably exaggerates differences between layers. The slab's free faces can set its gap. The melt's height is fixed by an assumed volume for each oxide, which the added thickness mostly repeats.", "note": "This is one small glass. Its step scatters from glass to glass by 0.6 to 1.2 V, depending on the layer, so only the mean of many is a prediction. A state's shares are as the DFT code divides it among the atoms, and another division would give other shares.", "zero_of_the_shifts": "The blank only adds HfO₂ to HfO₂, which should shift nothing, yet its vacuum step lies 0.26 ± 0.05 V from that of the stack with no layer, for an unknown cause. So the zero of these shifts is unsure by about that much, and those from the blank were mostly more negative than the measured ones.", "threshold_shift_of_all_cells_V": {"mean": -1.167, "standard_error": 0.083, "cells": 125, "mean_from_the_stack_with_no_layer": -0.897}, "r2SCAN": {"vacuum_step_hafnia_less_silica_eV": -0.934, "slab_gap_eV": 3.743, "highest_filled_state_shares": {"O": 0.93, "Si": 0.05, "Hf": 0.0, "Na": 0.01, "La": 0.0}, "lowest_empty_state_shares": {"O": 0.42, "Si": 0.0, "Hf": 0.53, "Na": 0.0, "La": 0.04}, "threshold_shift_V": -0.073, "largest_force_left_eV_per_angstrom": 0.573, "dopants": {"La": {"effective_coordination_number": 4.95, "oxygen_bond_angstrom": 2.395, "share_of_its_oxygens_on_Si": 0.38, "share_of_its_oxygens_on_Hf": 0.69}, "Na": {"effective_coordination_number": 4.05, "oxygen_bond_angstrom": 2.31, "share_of_its_oxygens_on_Si": 0.56, "share_of_its_oxygens_on_Hf": 0.44}}, "Si_O_Si_bridges": 44, "oxygens_on_one_Si": 9, "O_O_bonds": 0}, "structure_from_the_learned_potentials": {"cell_angstrom": [10.5, 10.5, 29.0], "elements": "O Si O Si O O O O O O Si O Si O O O O Si O Si O O O Si O O Si O O O O Si Si Si O O Si O Si O O O O O O O Si Si Si O Si O Si Si O Si O O O O Si O Si Si O O O O O O Si O O Hf O O Hf Hf Hf Hf O Hf O O Hf O Hf Hf Hf Hf O Hf O O O Hf O O Hf Hf O O O O O O O O O O O Hf Hf O O O O O Hf O Hf Hf O Hf Hf O O O Hf O O O O O O O Hf O O O O O O O Na O Na O Na O O La La O O La O Na O La", "tags": "0111001110100100101001000110011000001110001100011101000001111011111110112112122221121222211112211221122221221212112122212112111222211211111212111111111111111111", "positions_angstrom": [[3.092, 1.121, 7.712], [2.013, 6.548, 11.297], [5.446, 5.732, 9.6], [6.001, 8.439, 10.954], [2.183, 6.984, 5.92], [3.866, 6.94, 7.961], [1.924, 1.929, 10.007], [0.451, 6.48, 10.749], [1.404, 1.098, 12.534], [9.058, 6.115, 8.63], [3.107, 9.365, 10.503], [5.565, 9.463, 7.553], [1.804, 0.98, 8.677], [10.296, 4.3, 9.496], [3.583, 2.873, 5.898], [0.832, 9.074, 6.559], [8.413, 0.237, 12.241], [8.568, 6.41, 7.119], [2.112, 9.931, 9.356], [7.041, 9.083, 8.115], [3.903, 4.361, 8.195], [2.719, 5.65, 12.453], [1.005, 6.893, 8.232], [4.42, 4.039, 6.68], [9.868, 6.897, 6.23], [6.652, 6.939, 11.404], [8.565, 9.973, 13.698], [9.535, 0.22, 5.551], [8.294, 2.97, 8.18], [9.685, 2.294, 13.184], [4.491, 8.562, 10.202], [8.001, 0.454, 6.084], [0.483, 0.132, 6.286], [3.167, 1.306, 6.106], [6.786, 10.088, 5.346], [8.024, 4.979, 6.497], [3.837, 4.433, 12.741], [7.654, 4.588, 10.424], [8.422, 1.904, 12.135], [7.524, 7.674, 7.361], [7.779, 2.079, 5.905], [0.487, 0.898, 7.732], [7.0, 8.933, 9.735], [1.03, 1.882, 15.052], [7.997, 10.326, 7.613], [5.934, 3.531, 6.887], [3.774, 6.914, 6.317], [8.776, 3.578, 9.66], [2.523, 1.637, 11.518], [2.355, 8.173, 11.478], [7.532, 3.424, 6.829], [5.241, 4.758, 11.967], [3.947, 5.738, 9.068], [5.308, 9.598, 5.956], [4.627, 8.132, 5.605], [0.841, 7.464, 6.708], [4.285, 0.281, 5.539], [5.736, 9.19, 12.337], [8.381, 8.378, 13.687], [0.201, 6.01, 13.638], [0.906, 6.406, 15.003], [4.343, 5.45, 5.852], [0.055, 5.918, 9.23], [6.314, 5.4, 10.909], [8.988, 2.318, 10.633], [4.023, 4.52, 14.356], [3.289, 2.955, 12.148], [2.717, 5.831, 10.036], [10.33, 7.473, 15.693], [1.712, 0.873, 5.474], [0.334, 1.28, 13.748], [7.074, 2.574, 12.517], [3.698, 3.185, 21.648], [4.008, 6.0, 15.822], [6.433, 10.153, 18.771], [8.899, 8.431, 23.602], [3.378, 6.806, 19.475], [10.195, 3.18, 23.23], [2.284, 8.432, 22.13], [4.947, 3.18, 23.232], [6.419, 10.18, 21.84], [10.307, 8.482, 17.389], [10.125, 8.752, 19.5], [8.948, 6.68, 21.644], [1.236, 10.259, 19.442], [8.898, 1.433, 23.602], [10.195, 6.68, 23.23], [10.197, 10.179, 23.231], [7.532, 1.43, 22.127], [1.251, 4.709, 18.046], [4.2, 0.1, 14.906], [8.369, 10.092, 19.44], [1.09, 5.125, 16.028], [8.947, 10.179, 21.645], [3.65, 8.433, 23.606], [6.809, 3.768, 16.559], [3.045, 3.504, 17.816], [3.649, 4.937, 23.606], [2.283, 4.934, 22.131], [6.483, 6.533, 18.961], [7.687, 5.272, 19.961], [0.84, 4.931, 23.652], [3.649, 1.434, 23.605], [8.899, 4.932, 23.603], [1.17, 6.682, 21.841], [0.318, 2.973, 17.92], [8.949, 3.181, 21.644], [6.092, 8.43, 23.65], [2.399, 4.949, 19.966], [6.421, 3.18, 21.842], [5.071, 1.856, 19.577], [4.947, 10.18, 23.231], [3.993, 3.475, 19.573], [5.908, 5.542, 17.037], [6.091, 1.43, 23.653], [4.971, 5.222, 19.538], [1.17, 3.181, 21.843], [1.17, 10.182, 21.842], [7.534, 4.93, 22.127], [3.914, 0.002, 17.799], [2.282, 1.432, 22.131], [9.411, 6.589, 19.604], [2.415, 8.565, 19.998], [7.532, 8.431, 22.127], [4.648, 10.45, 19.577], [10.199, 4.73, 19.581], [7.833, 1.471, 20.091], [3.698, 10.182, 21.647], [4.946, 6.68, 23.23], [6.419, 6.68, 21.84], [3.699, 6.683, 21.646], [8.08, 2.976, 17.786], [5.191, 7.436, 15.185], [0.841, 8.431, 23.654], [2.456, 1.237, 20.005], [8.722, 9.748, 17.409], [9.306, 2.855, 19.363], [8.291, 6.882, 17.842], [0.538, 6.733, 18.313], [0.841, 1.43, 23.654], [5.007, 7.903, 19.214], [6.091, 4.929, 23.652], [7.661, 8.144, 20.032], [3.12, 6.258, 17.585], [5.814, 0.945, 13.146], [10.141, 10.352, 14.144], [9.942, 1.198, 16.679], [2.45, 7.076, 14.929], [10.024, 4.008, 14.591], [7.541, 0.15, 14.749], [5.52, 2.322, 16.255], [7.8, 6.889, 15.38], [3.875, 8.812, 13.771], [7.878, 4.673, 15.199], [3.447, 0.227, 11.419], [2.983, 1.619, 16.364], [1.15, 9.937, 17.469], [9.287, 7.037, 12.193], [10.108, 0.918, 19.367], [6.138, 0.068, 16.508]]}, "structure_after_r2SCAN": {"cell_angstrom": [10.5, 10.5, 29.0], "elements": "O Si O Si O O O O O O Si O Si O O O O Si O Si O O O Si O O Si O O O O Si Si Si O O Si O Si O O O O O O O Si Si Si O Si O Si Si O Si O O O O Si O Si Si O O O O O O Si O O Hf O O Hf Hf Hf Hf O Hf O O Hf O Hf Hf Hf Hf O Hf O O O Hf O O Hf Hf O O O O O O O O O O O Hf Hf O O O O O Hf O Hf Hf O Hf Hf O O O Hf O O O O O O O Hf O O O O O O O Na O Na O Na O O La La O O La O Na O La", "tags": "0111001110100100101001000110011000001110001100011101000001111011111110112112122221121222211112211221122221221212112122212112111222211211111212111111111111111111", "positions_angstrom": [[3.092, 1.121, 7.712], [1.894, 6.491, 11.528], [5.501, 5.69, 9.509], [6.027, 8.41, 10.888], [2.183, 6.984, 5.92], [3.866, 6.94, 7.961], [2.005, 1.939, 9.984], [0.443, 6.362, 10.661], [1.466, 1.084, 12.429], [9.058, 6.115, 8.63], [3.094, 9.269, 10.474], [5.565, 9.463, 7.553], [1.804, 0.98, 8.677], [10.374, 4.26, 9.285], [3.583, 2.873, 5.898], [0.832, 9.074, 6.559], [8.643, 0.412, 12.103], [8.568, 6.41, 7.119], [2.113, 9.919, 9.346], [7.041, 9.083, 8.115], [3.903, 4.361, 8.195], [2.771, 5.35, 12.384], [1.005, 6.893, 8.232], [4.42, 4.039, 6.68], [9.868, 6.897, 6.23], [6.663, 6.914, 11.342], [8.856, 9.977, 13.411], [9.535, 0.22, 5.551], [8.294, 2.97, 8.18], [9.845, 2.529, 13.08], [4.524, 8.524, 10.174], [8.001, 0.454, 6.084], [0.483, 0.132, 6.286], [3.167, 1.306, 6.106], [6.786, 10.088, 5.346], [8.024, 4.979, 6.497], [3.978, 4.326, 12.674], [7.759, 4.632, 10.387], [8.589, 2.059, 12.075], [7.524, 7.674, 7.361], [7.779, 2.079, 5.905], [0.487, 0.898, 7.732], [7.05, 8.922, 9.715], [1.274, 2.279, 14.789], [7.997, 10.326, 7.613], [5.934, 3.531, 6.887], [3.774, 6.914, 6.317], [8.854, 3.624, 9.579], [2.642, 1.577, 11.459], [2.385, 8.159, 11.501], [7.532, 3.424, 6.829], [5.362, 4.679, 11.892], [3.947, 5.738, 9.068], [5.308, 9.598, 5.956], [4.627, 8.132, 5.605], [0.841, 7.464, 6.708], [4.285, 0.281, 5.539], [5.905, 9.232, 12.236], [8.924, 8.417, 13.098], [0.844, 6.622, 13.019], [1.257, 6.937, 14.566], [4.343, 5.45, 5.852], [0.096, 5.888, 9.163], [6.358, 5.375, 10.82], [9.126, 2.407, 10.571], [4.187, 4.46, 14.3], [3.513, 2.784, 12.15], [2.801, 5.97, 10.123], [10.793, 8.115, 15.139], [1.712, 0.873, 5.474], [0.479, 1.502, 13.648], [7.234, 2.659, 12.531], [4.025, 3.987, 21.196], [4.25, 6.155, 15.67], [6.7, 10.968, 18.47], [9.226, 9.234, 23.15], [3.735, 7.614, 19.032], [10.523, 3.982, 22.778], [2.611, 9.235, 21.677], [5.275, 3.983, 22.78], [6.746, 10.983, 21.388], [10.506, 9.232, 16.786], [10.434, 9.519, 18.968], [9.275, 7.482, 21.192], [1.594, 10.985, 18.898], [9.225, 2.236, 23.15], [10.522, 7.482, 22.778], [10.524, 10.982, 22.779], [7.86, 2.233, 21.674], [1.519, 5.554, 17.647], [4.501, 0.589, 14.599], [8.691, 10.887, 19.002], [1.188, 5.648, 15.576], [9.275, 10.982, 21.193], [3.977, 9.236, 23.153], [7.278, 4.286, 16.129], [3.58, 4.484, 17.145], [3.976, 5.74, 23.154], [2.61, 5.736, 21.678], [6.804, 7.234, 18.477], [8.007, 6.064, 19.527], [1.167, 5.733, 23.2], [3.976, 2.236, 23.153], [9.226, 5.734, 23.151], [1.498, 7.485, 21.389], [0.897, 3.693, 17.716], [9.276, 3.983, 21.192], [6.419, 9.232, 23.198], [2.69, 5.73, 19.501], [6.748, 3.982, 21.389], [5.442, 2.786, 19.111], [5.274, 10.982, 22.779], [4.266, 4.315, 19.07], [6.237, 5.927, 16.705], [6.418, 2.233, 23.201], [5.252, 6.022, 19.166], [1.497, 3.983, 21.391], [1.497, 10.985, 21.39], [7.861, 5.733, 21.675], [4.144, 0.831, 17.445], [2.61, 2.234, 21.678], [9.688, 7.434, 19.128], [2.734, 9.334, 19.552], [7.86, 9.234, 21.675], [4.918, 11.428, 19.197], [10.491, 5.566, 19.123], [8.197, 2.289, 19.642], [4.025, 10.984, 21.194], [5.274, 7.482, 22.778], [6.746, 7.482, 21.388], [4.026, 7.486, 21.194], [8.687, 3.688, 17.305], [5.393, 7.612, 14.895], [1.168, 9.233, 23.202], [2.818, 2.007, 19.55], [8.987, 10.609, 17.002], [9.741, 3.618, 19.002], [8.516, 7.688, 17.314], [0.718, 7.515, 17.743], [1.168, 2.232, 23.202], [5.344, 8.604, 18.539], [6.418, 5.732, 23.2], [7.982, 8.907, 19.566], [3.281, 7.019, 17.192], [5.909, 0.99, 12.693], [10.22, 10.639, 14.15], [10.368, 2.003, 16.538], [2.857, 7.302, 14.559], [10.354, 4.433, 14.178], [7.655, -0.404, 14.496], [6.092, 2.77, 15.86], [7.778, 7.458, 14.874], [4.046, 9.138, 13.67], [8.185, 5.225, 14.681], [3.52, 0.157, 11.355], [3.455, 2.374, 15.761], [1.42, 10.598, 16.959], [9.082, 6.863, 11.678], [10.472, 1.648, 18.943], [6.44, 0.531, 16.185]]}, "run_times": ["melt and quench of 2 cells with the learned potential PET-MAD, 64 runs (160 atoms): 2,275 to 6,032 s each on 4 vCPUs (AMD EPYC, Intel Xeon).", "r²SCAN relaxation, 125 runs (160 atoms): 146 to 963 s each on 16 vCPUs (AMD EPYC, Intel Xeon).", "HSE06 single point, 4 runs (160 atoms): 442 to 851 s each on 16 vCPUs (AMD EPYC, Intel Xeon)."]}